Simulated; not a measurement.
{"property": "capture of carriers at a defect's level", "host": "wurtzite GaN", "formula": "GaN", "space_group": "P6_3mc", "defect": "As on a site of N next to In on a site of Ga", "symbol": "As_N–In_Ga", "level": "(+1/0)", "series": ["Capture at the levels of As_N–In_Ga in wurtzite GaN", "Capture at the (+1/0) level of As_N in wurtzite GaN, alone and with a neighbouring defect", "Capture at the (+1/0) level of In_Ga in wurtzite GaN, alone and with a neighbouring defect"], "method": "Every value is calculated by DFT, and not measured, in our plane-wave PAW DFT code. Each is under its method's name: the screened hybrid HSE06; DD-r²SCAN, which is r²SCAN with a share of 1/ε∞ = 0.184 of unscreened exact exchange; the middle-range hybrid HISS; or plain r²SCAN, whose gap is too narrow. The cell has 156 sites, on r²SCAN's lattice, with one mean-value k-point and smooth cutoffs centred on 480 eV (HSE06 and HISS) and 510 eV (DD-r²SCAN and r²SCAN). Each charge's start came from a search of many sites, shapes and spins in r²SCAN and HSE06, on an earlier build. HSE06 relaxed those starts. To find two states that a downhill path joins, one charge's structure is then given the other charge and relaxed. Each method relaxed both states at those spins, and followed each along the line through the minima, with closed shells kept unpolarised. Lower electronic states were searched for at both minima's structures, and not at the other points. The points take a looser SCF tolerance than the default, which moved a test's energy by under 0.2 meV. Where the carrier leaves its orbital on the defect, the difference of the two curves is extended as a straight line. Levels have Kumagai and Oba's correction (Phys. Rev. B 89, 195205), and count from that method's own band edges. The ions beyond the cell are added, as a second vibration that a point charge displaces, to the relaxation energies, Huang–Rhys factors, light, barriers and cross-sections. Cross-sections follow Alkauskas, Yan and Van de Walle (Phys. Rev. B 90, 075202), on each method's anharmonic curves. All take HSE06's electron–phonon coupling with the bands within 26 meV of the edge, uncorrected for the cell's charge, and a point charge's Sommerfeld factor at HSE06's harmonic mean mass. That analysis is by our own code. There is no spin–orbit coupling, dispersion term, vibrational entropy or narrowing of the gap by vibrations.", "lab_check": {"result": "This kind missed most of the marks that were set before it was compared with measurements. Only its levels passed. The figures are HSE06's, mostly for Si, Ge and GaN, and no gate oxide or silicon nitride was checked.", "levels": "Passed in HSE06 and DD-r²SCAN, and missed in the other two. 55 of 57 were found, and missed by 0.13 eV on average (10% of the gap), and by up to 0.67. DD-r²SCAN's missed by 0.13, HISS's by 0.18 and r²SCAN's by 0.28. Differences within a host missed by 0.14 eV, which is 90% of their mean size, though those over 0.2 eV had the right sign in 93% of pairs. The only three in oxides (Ga₂O₃ and ZnO) were all about 0.4 eV too shallow (34 to 71% of their depth). HSE06's gaps of GaN and AlN are 8% too narrow, and the other hybrids' 5 to 16% too wide. Oxides' gaps may be further off.", "relaxation_energies": "Missed. 20 were too large by 0.17 eV on average (53% of the measured mean), as an offset and not a factor, and the other hybrids' were larger still. In GaN about 0.07 eV of that comes from how the measured ones are defined. Changes within a host were good to 28%, and those over 0.1 eV had the right sign in 96% of pairs. Ten phonon energies were 37% too low, largely as they leave out the ions beyond the cell.", "light": "Missed. All 16 energies were too low, by 0.45 eV on average (17%; DD-r²SCAN's missed by 12% and HISS's by 11%) and by up to 1.3 in ZnO, though changes over 0.2 eV within a host all had the right sign. Ten widths in GaN were within 11% on average, but their order was unreliable.", "cross_sections": "Missed badly. 30 of 44 got a value. The 16 that release under three times their relaxation energy were off by a median factor of 10, and by up to 10⁵. The other 14 were off by a median factor of about 6,000, and by up to 10¹⁰ or more, nearly all too low, as were all 7 at attractive centres.", "barriers": "Missed. The cross-sections' own had a value for only 11, which missed by 0.02 eV on average, or as much as their size. Of the 16 classical barriers on the curves, 8 were under 0.1 eV, and the rest were 0.12 to 2.3 eV. So a high barrier or a small cross-section here doesn't show that the real capture is slow."}, "known_error": "A random sample, of 69 levels of 25 defects, was repeated in HSE06 in a cell about twice as large, at one k-point. In gaps over 2 eV the levels moved by 0.3% of the gap on average, the relaxation energies by 1.5% of their mean and the barriers by 5% of theirs. In narrower gaps those were 1.3%, 7% and 27%, the last mostly in a few cases. Cross-sections typically moved under twofold, but at worst by over 10⁵ (in Ge). By the later, fuller set of those repeats, about one in nine distances between the minima, and one in seven Huang–Rhys factors, moved by 10% or more. Searching 26 crossings in all coordinates changed their barriers by about 20% of their mean, and lowered 5 by over 0.1 eV. In a small cell, VASP's HSE06 repeated 172 sums of the two relaxation energies to 0.3% of their mean in the wider gaps, and to 0.5% in the narrower. In one more it ended in another electronic state, and was 55% higher. A barrier that rests on an extended curve is rough. Searching 61 defects again, with three times the random moves, found a lower state at 7 of their 183 stable charges (4%).", "definitions": "Q is the mass-weighted distance along the straight line from the higher charge's minimum (x = 0) to the lower's (x = 1). A charge's relaxation energy is its energy at the other's structure above its own minimum. Its phonon energy is from the cell's curvature along Q about that minimum, and its Huang–Rhys factor counts the phonons in its relaxation. A barrier on the curves is the least classical energy at which the two states meet, with the carrier at its band's edge. Tunnelling or a crossing off the line can make a real activation energy far lower, and a repulsive centre's field adds to it. Marcus's is (released − λ)²/4λ, for the mean relaxation energy λ, where the two are within twofold. A capture is inverted if it releases more than the final charge's relaxation energy. Light's energies are vertical ones, between the level and that band's edge. They're given where they lie in the gap and both charges keep the carrier on the defect, and don't show that it glows. A width is at half height, for a Gaussian. It takes one vibration along the line for all those in the cell, and so is narrower than they would give wherever soft and stiff ones both take part. A cross-section is for direct capture by many phonons alone, into one final structure, and is the coefficient over √(3kT/m), with the density-of-states mass. It leaves out capture through excited or hydrogen-like states, other vibrations, Auger capture and light, so a real one can be far larger. The carrier is taken to be in its band, though many oxides trap holes by themselves. A host's atom between the sites, with an empty site beside it, has sometimes just swung aside by about 1 Å, with its bonds whole. A small v is a vacancy.", "band_gap_eV": {"HSE06": 3.21, "DD-r²SCAN": 3.69, "HISS": 4.06, "r²SCAN": 2.36}, "level_above_valence_band_eV": {"HSE06": 0.5, "DD-r²SCAN": 0.71, "HISS": 0.74, "r²SCAN": 0.13}, "distance_between_the_minima_u½Å": {"HSE06": 1.53, "DD-r²SCAN": 1.55, "HISS": 1.68, "r²SCAN": 1.27}, "longest_move_of_an_atom_Å": {"HSE06": 0.09, "DD-r²SCAN": 0.09, "HISS": 0.1, "r²SCAN": 0.06}, "part_of_each_relaxation_energy_from_ions_beyond_the_cell_eV": 0.14, "states": [{"charge": 1, "net_spin_μB": 1, "structure_in_HSE06": "One In lies 0.46 Å from a 4-fold site of Ga, with 3 N at 2.07 Å and 1 As at 2.51 Å. One As lies on a 4-fold site of N, with 3 Ga at 2.28 Å and 1 In at 2.51 Å. Those two atoms are 2.51 Å apart.", "relaxation_is_a_rough_one_from_an_extended_curve_in": "r²SCAN", "relaxation_energy_eV": {"HSE06": 0.41, "DD-r²SCAN": 0.42, "HISS": 0.49, "r²SCAN": 0.31}, "phonon_energy_meV": {"HSE06": 31, "DD-r²SCAN": 31, "HISS": 31, "r²SCAN": 30}, "Huang_Rhys_factor": {"HSE06": 10.0, "DD-r²SCAN": 11.0, "HISS": 12.0, "r²SCAN": 7.1}}, {"charge": 0, "net_spin_μB": 0, "structure_in_HSE06": "One In lies 0.37 Å from a 4-fold site of Ga, with 3 N at 2.10 Å and 1 As at 2.40 Å. One As lies on a 4-fold site of N, with 3 Ga at 2.25 Å and 1 In at 2.40 Å. Those two atoms are 2.40 Å apart.", "relaxation_energy_eV": {"HSE06": 0.47, "DD-r²SCAN": 0.48, "HISS": 0.55, "r²SCAN": 0.37}, "phonon_energy_meV": {"HSE06": 35, "DD-r²SCAN": 35, "HISS": 36, "r²SCAN": 35}, "Huang_Rhys_factor": {"HSE06": 11.0, "DD-r²SCAN": 11.0, "HISS": 13.0, "r²SCAN": 8.1}}], "electron_capture": {"reaction": "As_N–In_Ga(+1) + e⁻ → As_N–In_Ga(0)", "centre": "attractive", "energy_released_eV": {"HSE06": 2.71, "DD-r²SCAN": 2.98, "HISS": 3.32, "r²SCAN": 2.24}, "barrier_on_the_curves_eV": {"DD-r²SCAN": "over 2.5", "HISS": "over 2.5"}, "Marcus's_barrier_eV": {"HSE06": "over 2.5", "DD-r²SCAN": "over 2.5", "HISS": "over 2.5", "r²SCAN": "over 2.5"}, "emitted_light_eV": {"HSE06": 2.24, "DD-r²SCAN": 2.5, "HISS": 2.77, "r²SCAN": 1.87}, "its_width_at_0_K_eV": {"HSE06": 0.37, "DD-r²SCAN": 0.38, "HISS": 0.39, "r²SCAN": 0.35}, "absorbed_light_that_frees_the_carrier_eV": {"HSE06": 3.12, "DD-r²SCAN": 3.41, "HISS": 3.81}, "doubts_on_the_cross_section": "In HSE06 the capture releases over three times its relaxation energy, where one vibration gives far too little, and other routes usually take over. The coupling along the line is very weak, as it is where symmetry forbids it, so other vibrations, or a band just past the edge, may carry the capture. An attractive centre often captures much faster through its hydrogen-like states.", "direct_multiphonon_cross_section_at_300_K_cm²": {"HSE06": "under 1e-24", "DD-r²SCAN": "under 1e-24", "HISS": "under 1e-24", "r²SCAN": "under 1e-24"}, "in_HSE06": {"coupling_eV_per_u½Å": 0.0031, "coupling_taken_at": "As_N–In_Ga(0)", "Sommerfeld_factor_at_300_K": 7.4}}, "hole_capture": {"reaction": "As_N–In_Ga(0) + h⁺ → As_N–In_Ga(+1)", "centre": "neutral", "energy_released_eV": {"HSE06": 0.5, "DD-r²SCAN": 0.71, "HISS": 0.74, "r²SCAN": 0.13}, "barrier_rests_on_an_extended_curve_in": "HSE06, DD-r²SCAN and HISS", "barrier_on_the_curves_eV": {"HSE06": 0.01, "DD-r²SCAN": 0.06, "HISS": 0.04, "r²SCAN": 0.03}, "Marcus's_barrier_eV": {"HSE06": 0.0, "DD-r²SCAN": 0.04, "HISS": 0.02, "r²SCAN": 0.03}, "emitted_light_eV": {"HSE06": 0.09, "DD-r²SCAN": 0.29, "HISS": 0.25}, "absorbed_light_that_frees_the_carrier_eV": {"HSE06": 0.97, "DD-r²SCAN": 1.19, "HISS": 1.29, "r²SCAN": 0.5}, "doubts_on_the_cross_section": "The coupling along the line is very weak, as it is where symmetry forbids it, so other vibrations, or a band just past the edge, may carry the capture.", "direct_multiphonon_cross_section_at_300_K_cm²": {"HSE06": 2.9e-17, "DD-r²SCAN": 1e-17, "HISS": 1.6e-17, "r²SCAN": 7.8e-18}, "its_range_among_the_hybrids_in_decades": 0.5, "in_HSE06": {"coupling_eV_per_u½Å": 0.0018, "coupling_taken_at": "As_N–In_Ga(+1)", "Sommerfeld_factor_at_300_K": 1.0, "coefficient_at_300_K_cm³_per_s": 2.9e-10, "cross_section_cm²": {"150 K": 4.1e-17, "450 K": 2.3e-17}, "its_activation_energy_near_300_K_eV": -0.01}}, "agreement_between_methods": {"the_level_lies": {"in the gap's lower half": "HSE06, DD-r²SCAN, HISS and r²SCAN"}, "the_lower_barrier_on_the_curves_is": {"the hole's": "HSE06, DD-r²SCAN, HISS and r²SCAN"}, "the_electron's_capture_is": {"inverted": "HSE06, DD-r²SCAN, HISS and r²SCAN"}, "the_hole's_capture_is": {"inverted": "HSE06, DD-r²SCAN and HISS", "not inverted": "r²SCAN"}, "range_of_λ_among_the_hybrids_as_percent_of_its_mean": 17}, "atoms_in_HSE06": {"orbital_that_takes_the_carrier": "By Löwdin's projections at x = 0.5 and one k-point, which can make like atoms differ, it has 39% on As1 (mostly p), 8% on In1 (mostly p), 7% on N3 (mostly p), 6% on N2 (mostly p) and 6% on N1 (mostly p), and 6% on the half of the atoms that is furthest from the defect.", "bonds_and_near_distances_that_change_most_Å_from_+1_to_0": ["In1–As1 2.511 → 2.398", "Ga6–N3 1.959 → 1.923", "Ga4–N1 1.960 → 1.924", "Ga5–N2 1.959 → 1.923", "Ga1–As1 2.282 → 2.251", "Ga3–As1 2.283 → 2.252"], "columns": "atom | place at x = 0, in Å from the defect's middle | move to x = 1, in Å | moments at x = 0 and 1, in μB | Bader charges likewise", "nearest_atoms": ["In1 | 0.00 0.00 -1.26 | 0.00 0.00 0.09 | 0.10 0.00 | 1.46 1.42", "As1 | 0.00 0.00 1.26 | 0.00 0.00 -0.03 | 0.38 0.00 | -0.79 -1.04", "N1 | -1.78 -1.02 -1.52 | -0.01 0.00 -0.04 | 0.07 0.00 | -1.63 -1.67", "N2 | 0.01 2.06 -1.52 | 0.00 0.01 -0.04 | 0.07 0.00 | -1.63 -1.67", "N3 | 1.78 -1.02 -1.52 | 0.01 0.00 -0.04 | 0.07 0.00 | -1.63 -1.67", "Ga1 | -1.91 -1.09 1.88 | 0.04 0.02 0.03 | 0.02 0.00 | 1.52 1.50", "Ga2 | 0.00 2.19 1.88 | 0.00 -0.05 0.03 | 0.02 0.00 | 1.52 1.50", "Ga3 | 1.90 -1.09 1.88 | -0.04 0.02 0.03 | 0.02 0.00 | 1.52 1.50", "Ga4 | -1.66 -0.96 -3.48 | 0.01 0.01 -0.01 | 0.01 0.00 | 1.68 1.69", "Ga5 | 0.01 1.93 -3.47 | 0.00 -0.01 -0.01 | 0.01 0.00 | 1.68 1.69", "Ga6 | 1.68 -0.96 -3.47 | -0.01 0.01 -0.01 | 0.01 0.00 | 1.68 1.69", "N4 | -1.64 -0.94 3.80 | -0.01 -0.01 0.04 | 0.05 0.00 | -1.66 -1.68"]}, "curves_in_HSE06": {"columns": "x | Q in u½Å | the cell's energy in eV above its own minimum, of As_N–In_Ga(+1) | of As_N–In_Ga(0). Brackets mark a point that the curve leaves out, as one charge's electrons are changing their state there or before it, and a dash one that wasn't obtained.", "points": ["-3.21 | -4.92 | 2.598 | 5.074", "-2.34 | -3.58 | 1.395 | 3.298", "-1.51 | -2.32 | 0.594 | 1.936", "-0.72 | -1.11 | 0.138 | 0.940", "0.00 | 0.00 | 0.000 | 0.327", "0.25 | 0.38 | 0.017 | 0.186", "0.50 | 0.77 | 0.067 | 0.084", "0.75 | 1.15 | 0.150 | 0.021", "1.00 | 1.53 | 0.267 | 0.000", "1.65 | 2.52 | (0.639) | 0.147", "2.30 | 3.52 | – | 0.613", "2.94 | 4.50 | – | 1.414", "3.59 | 5.50 | – | 2.617"]}, "repeats": {"HSE06_in_72_sites_at_one_k_point": {"level_above_valence_band_eV": 0.47, "distance_u½Å": 1.29, "relaxation_energies_eV": [0.4, 0.45], "barriers_eV": {"electron": 2.28, "hole": 0.0}, "sum_of_that_cell's_own_two_relaxation_energies_at_those_structures_eV": {"HSE06 in our DFT code": 0.484, "HSE06 in VASP 6.6.1, at 600 eV": 0.48}}}, "host_crystal": {"primitive_cell_Å": ["3.1839 0.0000 0.0000", "-1.5920 2.7574 0.0000", "0.0000 0.0000 5.1846"], "supercell_matrix": [[3, -1, 1], [-2, -3, 2], [1, -2, -2]], "nearest_image_Å": 12.6, "means_over_directions_in_r²SCAN": {"optical_permittivity": 5.43, "static_permittivity": 9.95, "mean_longitudinal_optical_phonon_meV": 91}, "masses_of_one_band_and_valley_in_HSE06": {"electron": {"density_of_states": 0.2, "harmonic_mean": 0.2}, "hole": {"density_of_states": 1.4, "harmonic_mean": 0.51}}}, "notes_on_the_results": {"notes_with_values_in_HSE06_unless_they_name_another_method": ["In the search for starts this pair at +1 and 0 lay above its separated parts at every Fermi level, so there it isn't bound, and would last only while they can't move."]}, "run_times": ["HSE06 relaxation and search for lower electronic states in our DFT code, 3 runs (156 atoms): 22 to 26 s each on one H100.", "HSE06 in our DFT code: both charges' relaxations, the points of both curves, and the searches for lower electronic states, 2 runs (72 to 156 atoms): 106 to 164 s each on one H100.", "HSE06 relaxation of the perfect supercell, and band edges in the primitive cell, in our DFT code (156 atoms): 19 s on one H200.", "HSE06 electron–phonon couplings with the band edges in our DFT code (156 atoms): 126 s on one H100.", "DD-r²SCAN in our DFT code: both charges' relaxations, the points of both curves, and the searches for lower electronic states (156 atoms): 201 s on one H100.", "DD-r²SCAN relaxation of the perfect supercell, and band edges in the primitive cell, in our DFT code (156 atoms): 17 s on one H200.", "HISS in our DFT code: both charges' relaxations, the points of both curves, and the searches for lower electronic states (156 atoms): 239 s on one H100.", "HISS relaxation of the perfect supercell, and band edges in the primitive cell, in our DFT code (156 atoms): 28 s on one H200.", "r²SCAN in our DFT code: both charges' relaxations, the points of both curves, and the searches for lower electronic states (156 atoms): 835 s on 32 vCPUs (Intel Xeon 6975P-C).", "r²SCAN relaxation of the perfect supercell, and band edges in the primitive cell, in our DFT code (156 atoms): 12 s on one H200.", "HSE06 relaxation of the perfect supercell, and band edges in the primitive cell, in our DFT code (72 atoms): 15 s on one H100."]}